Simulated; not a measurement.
{"formula": "CaMgNi", "space_group": "Pnma", "property": "plasma frequency and Fermi velocity", "method": {"name": "r²SCAN", "program": "The DFT code and BoltzTraP2 26.3.1", "known_error": "In our tests on 28 metals, its plasma frequencies missed the measured ones by 13% in the median and were mostly too high, most of all in the magnets Fe and FeSn, at 1.7 and 2.6 times the measured."}, "notes": ["BoltzTraP2 interpolated the bands from 966 irreducible k-points. The sums over the Fermi surface are at 300 K, without spin–orbit coupling. The plasma frequency is Drude's, unscreened. All electrons are taken to have one mean free path λ, which isn't calculated. Correlations that make electrons heavier are left out."], "values": {"plasma_frequency_eV": 4.01, "rms_fermi_velocity_1e5_m_per_s": 5.41, "resistivity_times_mean_free_path_1e-16_ohm_m2": 17.4, "lowest_plasma_frequency_eV": 3.83, "highest_plasma_frequency_eV": 4.17, "resistivity_times_mean_free_path_along_best_axis_1e-16_ohm_m2": 15.8, "resistivity_times_mean_free_path_along_worst_axis_1e-16_ohm_m2": 19.2}, "structure": {"cell": {"a": 7.229, "b": 4.151, "c": 8.38}, "sites": [["Ca", "4c", 0.0289, 0.25, 0.1749], ["Mg", "4c", 0.1394, 0.25, 0.5594], ["Ni", "4c", 0.2741, 0.25, 0.8711]], "relaxed_in": "r²SCAN", "starting_structure": "a calculated one from the Open Quantum Materials Database"}, "ground_state": {"method": "r²SCAN", "program": "dft", "energy_above_hull_meV_per_atom": 67, "magnetic_order": "none"}, "notes_on_the_results": {"notes": ["The plasma frequency is 4.17 eV along b, 4.04 along a and 3.83 along c, with a root mean square of 4.01. On their own k-mesh, these sums have 0.44 states per eV and atom at the Fermi level.", "The resistivity times λ is 15.8 × 10⁻¹⁶ Ω m² along b, 17.7 along a and 19.2 along c, with a harmonic mean of 17.4."]}, "run_times": {"this_property": ["r²SCAN single point with band energies, 7 runs (12 atoms, 168 k-points): from 10 s (bands at 69 k-points) to 37 s (bands at 966 k-points) on 16 vCPUs, summing to 2.1 min.", "BoltzTraP2, band interpolation and Boltzmann transport, 4 runs (12 atoms, 6 bands): from 5 s (69 irreducible k-points) to 7 s (966 irreducible k-points) on 4 vCPUs (AMD EPYC), summing to 22 s.", "Together these used 36 vCPU-minutes."]}}